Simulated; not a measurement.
{"formula": "Cu2GeO4", "space_group": "I4_1/amd", "property": "lattice thermal conductivity", "of": {"temperature_K": 300}, "method": {"name": "the phonons' Boltzmann equation with three-phonon, four-phonon and isotope scattering but none by spins, and wave-like tunnelling between branches, on forces from r²SCAN", "program": "The DFT code, phono3py 4.13 and FourPhonon 1.3, with our own scripts for the force constants", "known_error": "In our test of r²SCAN near 300 K on 44 crystals that are bonded in three dimensions, it lay typically 13% above single crystals' measured values and 50% above polycrystals', and one in ten was off by a factor of 2. None of those was a metal or a magnet, or held hydrogen."}, "notes": ["The crystal is taken as perfectly ordered, and any mixing of its elements on one kind of site, as in a solid solution, would usually lower the conductivity, and greatly if their masses differ widely.", "The conductivity is a mean over directions, for the perfect lattice as it is at 0 K, whether or not that survives to this temperature.", "The force constants were fitted to the forces in 38 randomly displaced supercells, with Born charges found by perturbation theory with PBEsol+U, on the crystal as relaxed in that.", "The strongest bonds set the cubic forces' share, which says little of a loosely held atom.", "The carriers' medians are weighted by the heat that each mode carries, and that of the free path needn't be the product of the other two. These medians follow whichever modes still carry the heat, so more scattering can raise them.", "The carriers' speed along a direction is only its part that way, and the figures that name no direction are of the mean.", "Branches are counted from the lowest at each wavevector.", "The phonons' mesh has 490 wavevectors, and a listed mode's share of the heat is that of all its equivalent wavevectors together. The modes nearest Γ also stand for the longer waves that the mesh misses, so their shares, and those of the lowest frequencies, depend on the mesh.", "Tunnelling between branches is in the conductivity, and is left out of the shares of the heat and of the medians. Tunnelling isn't calculated again for any figure in grains, with one isotope or without four-phonon scattering.", "The grains' walls are taken to scatter every phonon.", "The heat capacity and the diffusivity too are the vibrations' alone.", "Wavevectors q are in the reciprocal axes of the conventional cell.", "The remaining notes are on the crystal's structure and ground state.", "r²SCAN can choose the wrong magnetic order, or give one to a crystal that really has none."], "caution": "The crystal's structure or ground state is in some doubt; see the notes after the results.", "values": {"conductivity_W_per_m_K": 20, "conductivity_by_axis_W_per_m_K": {"a": 27, "b": 27, "c": 6.0}, "isotopically_pure_conductivity_W_per_m_K": 20, "conductivity_in_100_nm_grains_W_per_m_K": 11, "lattice_thermal_diffusivity_mm2_per_s": 6.9, "isochoric_heat_capacity_MJ_per_m3_K": 2.9, "heat_carriers": {"median_free_path_nm": 70, "median_speed_km_per_s": 3.2, "median_lifetime_ps": 20, "percent_of_heat_capacity_that_carries_half_the_heat": 1.1}, "heat_carriers_along_the_best_direction": {"median_speed_km_per_s": 2.8, "median_lifetime_ps": 19, "percent_of_heat_capacity_that_carries_half_the_heat": 0.77}, "heat_carriers_along_the_worst_direction": {"median_speed_km_per_s": 1.8, "median_lifetime_ps": 24, "percent_of_heat_capacity_that_carries_half_the_heat": 0.38}, "frequency_below_which_heat_is_carried_cm-1": {"50%": 80, "90%": 189}, "percent_of_heat_by_frequency_cm-1": {"0 to 50": 17, "50 to 100": 48, "100 to 150": 16, "150 to 200": 11, "200 to 250": 3, "250 to 300": 2, "over 300": 4}, "percent_of_heat_by_branch": {"1": 15, "2": 26, "3": 26, "4": 2, "5": 2, "6": 2, "7 to 42": 27}, "modes_that_carry_the_most_heat": [{"branch": 3, "at": "q = (1/7, 0, 0)", "equivalent_wavevectors": 4, "frequency_cm-1": 66, "speed_km_per_s": 7.4, "lifetime_ps": 54, "percent_of_heat": 6.8}, {"branch": 3, "at": "q = (1/7, 0, 1/5)", "equivalent_wavevectors": 8, "frequency_cm-1": 70, "speed_km_per_s": 6.9, "lifetime_ps": 37, "percent_of_heat": 6.5}, {"branch": 2, "at": "q = (1/7, 0, 0)", "equivalent_wavevectors": 4, "frequency_cm-1": 30, "speed_km_per_s": 3.5, "lifetime_ps": 140, "percent_of_heat": 3.8}, {"branch": 2, "at": "q = (1/7, 1/7, 1/5)", "equivalent_wavevectors": 8, "frequency_cm-1": 56, "speed_km_per_s": 4.0, "lifetime_ps": 60, "percent_of_heat": 3.2}, {"branch": 2, "at": "q = (1/7, 0, 1/5)", "equivalent_wavevectors": 8, "frequency_cm-1": 35, "speed_km_per_s": 3.2, "lifetime_ps": 81, "percent_of_heat": 2.9}, {"branch": 2, "at": "q = (1/7, 1/7, 0)", "equivalent_wavevectors": 4, "frequency_cm-1": 53, "speed_km_per_s": 4.2, "lifetime_ps": 81, "percent_of_heat": 2.7}, {"branch": 3, "at": "q = (1/7, 1/7, 1/5)", "equivalent_wavevectors": 8, "frequency_cm-1": 89, "speed_km_per_s": 6.0, "lifetime_ps": 22, "percent_of_heat": 2.6}, {"branch": 2, "at": "q = (2/7, 1/7, 1/5)", "equivalent_wavevectors": 16, "frequency_cm-1": 77, "speed_km_per_s": 3.9, "lifetime_ps": 27, "percent_of_heat": 2.2}], "heat_capacity_weighted_anharmonic_linewidth_percent_of_frequency": 1.0, "cubic_forces_at_classical_thermal_displacements_percent_of_harmonic": 18, "four_phonon_percent_of_heat_carrying_phonons_scattering": 9, "tunnelling_percent_of_conductivity": 2}, "structure": {"origin_choice": 2, "cell": {"a": 5.556, "c": 9.809}, "sites": [["Cu", "8c", 0, 0, 0], ["Ge", "4b", 0, 0.25, 0.375], ["O", "16h", 0, 0.0094, 0.73]], "relaxed_in": "r²SCAN", "starting_structure": "a calculated one from the Materials Project"}, "ground_state": {"method": "r²SCAN", "program": "dft", "energy_above_hull_meV_per_atom": 42, "magnetic_order": "antiferromagnetic"}, "notes_on_the_results": {"notes": ["The forces are those of the antiferromagnetic state that was calculated, at 0 K. Its spins then have less symmetry than the crystal, so the fit averages the force constants over their domains, and misses the harmonic forces by 1.7%. Heat that the spins carry is left out, and so is their scattering of phonons. That scattering would lower the lattice's part, above all where the spins are disordered. In our test at 300 K, MnF₂, MnO and MnTe, and NiO and Fe₂O₃ with a U, came out at 0.7 to 1.4 times their measured conductivities, but Cr₂O₃ at 3.4 times.", "The conductivity would be 10% higher without four-phonon scattering, and 1% lower in the relaxation-time approximation.", "Our own correction for the longest sound waves, which phono3py's mesh samples poorly, gives 14% of the conductivity.", "A separate calculation of its harmonic spectrum, by frozen waves, found no imaginary mode at its own wavevectors.", "The remaining notes are on the crystal's structure and ground state.", "Without a U, the gap in r²SCAN of a compound with moments on an open d shell can be several times too narrow."]}, "run_times": {"this_property": ["Drawing of randomly displaced supercells: 2 s on 4 vCPUs (Intel Xeon).", "r²SCAN single point, 42 runs (spin-polarised): from 84 s (84 atoms, 2×2×2 k-mesh) to 22 min (140 atoms, 12 k-points) on 16 vCPUs, summing to 4.3 h.", "PBEsol+U single point, 2 runs (28 atoms, 32 k-points, spin-polarised): 14 to 17 s each on 4 vCPUs (AMD EPYC).", "PBEsol+U single point (28 atoms, 128 k-points, spin-polarised): 68 s on 16 vCPUs (AMD EPYC).", "PBEsol+U search for the lowest filling of the orbitals (28 atoms, 8 k-points, spin-polarised, light settings): 16 s on 4 vCPUs (AMD EPYC).", "PBEsol+U relaxation (28 atoms, 32 k-points, spin-polarised, 10 steps): 79 s on 16 vCPUs (AMD EPYC).", "PBEsol+U single point with band energies, 3 runs (28 atoms, 128 k-points, spin-polarised): from 1.9 min (bands at 47 k-points) to 2.4 min (bands at 54 k-points) on 16 vCPUs, summing to 6.3 min.", "PBEsol+U DFPT permittivity and Born charges with their ground state (28 atoms, 60 k-points, 160-point k-mesh for the field's response in a reduced basis, spin-polarised): 12 min on 16 vCPUs (AMD EPYC).", "phono3py and FourPhonon, phonon Boltzmann transport with three-phonon scattering and randomly sampled four-phonon processes, after a fit of force constants to given forces (14 atoms, 490 three-phonon q-points): 2.8 min on 16 vCPUs (AMD EPYC).", "Together these used 75 vCPU-hours."]}}